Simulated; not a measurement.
{"formula": "FePd2Pt8", "space_group": "C2/m", "property": "plasma frequency and Fermi velocity", "method": {"name": "r²SCAN", "program": "The DFT code and BoltzTraP2 26.3.1", "known_error": "In our tests on 28 metals, its plasma frequencies missed the measured ones by 13% in the median and were mostly too high, most of all in the magnets Fe and FeSn, at 1.7 and 2.6 times the measured."}, "notes": ["BoltzTraP2 interpolated the bands from 15425 irreducible k-points. The sums over the Fermi surface are at 300 K, without spin–orbit coupling. The plasma frequency is Drude's, unscreened. All electrons are taken to have one mean free path λ, which isn't calculated. Correlations that make electrons heavier are left out.", "These are the figures of the magnetic order that is given, and can change much with that order.", "The remaining notes are on the crystal's structure and ground state.", "r²SCAN puts the magnetic metals Cr, Fe and Co too low in energy beside many of their compounds, so one that has been made can seem unstable, most of all where that element is among its competing phases.", "r²SCAN can give a metal moments that are too large, or that the real one lacks, and can choose the wrong order."], "values": {"plasma_frequency_eV": 4.03, "rms_fermi_velocity_1e5_m_per_s": 3.02, "resistivity_times_mean_free_path_1e-16_ohm_m2": 11.1, "lowest_plasma_frequency_eV": 3.81, "highest_plasma_frequency_eV": 4.23, "resistivity_times_mean_free_path_along_best_axis_1e-16_ohm_m2": 10.7, "resistivity_times_mean_free_path_along_worst_axis_1e-16_ohm_m2": 11.4, "spin_polarisation_of_current_percent": 17}, "structure": {"cell": {"a": 14.136, "b": 3.896, "c": 6.216, "beta": 105.4}, "sites": [["Fe", "2a", 0, 0, 0], ["Pd", "4i", 0.2759, 0, 0.3677], ["Pt", "4i", 0.0895, 0, 0.439], ["Pt", "4i", 0.1797, 0, 0.911], ["Pt", "4i", 0.3679, 0, 0.8274], ["Pt", "4i", 0.4553, 0, 0.2717]], "relaxed_in": "r²SCAN", "starting_structure": "a calculated one from the Alexandria database"}, "ground_state": {"method": "r²SCAN", "program": "dft", "energy_above_hull_meV_per_atom": 6, "magnetic_order": "ferromagnetic"}, "notes_on_the_results": {"notes": ["The plasma frequency is 4.23 eV at 22° from [101], 4.05 along b and 3.81 at 22° from [10−1], with a root mean square of 4.03.", "The resistivity times λ is 10.7 × 10⁻¹⁶ Ω m² along b, 11.2 normal to the ab plane and 11.4 along a, with a harmonic mean of 11.1.", "The mean plasma frequency is 3.08 eV for the majority spin and 2.60 eV for the minority spin, which add in squares. In these sums the two spins have 0.53 and 0.50 states per eV and atom, with root-mean-square velocities of 3.22 and 2.80 × 10⁵ m/s. With one relaxation time, the current's spin polarisation is 17%, in favour of the majority spin."]}, "run_times": {"this_property": ["r²SCAN single point with band energies, 75 runs (11 atoms, 600 k-points, spin-polarised): from 33 s (bands at 316 k-points) to 80 s (bands at 395 k-points) on 16 vCPUs, summing to 62 min.", "BoltzTraP2, band interpolation and Boltzmann transport, 4 runs (11 atoms): from 11 s (18 bands, 128 irreducible k-points) to 73 s (19 bands, 2,740 irreducible k-points) on 4 vCPUs (AMD EPYC), summing to 2.0 min.", "BoltzTraP2, band interpolation and Boltzmann transport, 2 runs (11 atoms, 19 bands): 3.4 min (7,352 irreducible k-points) and 14 min (15,425 irreducible k-points) on 32 vCPUs (AMD EPYC).", "Together these used 26 vCPU-hours."]}}